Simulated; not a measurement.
{"formula": "La3CuSiS7", "space_group": "P6_3", "property": "second-order optical susceptibility", "method": {"name": "r²SCAN perturbation theory to third order, for the electrons at low frequency with the ions held", "program": "The DFT code for the response for the crystal's structure, with our own scripts for the figures over directions", "known_error": "In our tests on 17 crystals with gaps over 1.5 eV in r²SCAN, a main entry was typically 15% from the one measured with infrared light and at worst 3 times it, in NaNO₂, and small entries were far rougher."}, "notes": ["The response has local fields but no excitons, and keeps r²SCAN's own gap, which is about 2.0 eV on its k-mesh, though a mesh can miss the band edges.", "d is half of χ⁽²⁾, in Voigt's notation with x along a and z along c. Symmetry, and Kleinman's at low frequency, gives the entries that aren't listed, and all change sign in the inverted crystal.", "A powder's d is Kurtz and Perry's root mean square over orientations, which ignores phase matching. The largest d is a size, without its sign.", "Miller's ratio is the powder's d over the cube of the mean linear susceptibility.", "Copper's filled 3d levels lie too high in r²SCAN, which often makes the gap far too narrow, so the electrons' response may be several times too large.", "The remaining notes are on the crystal's structure and ground state.", "r²SCAN puts Cu's and Ag's filled d levels too high, so such a compound's gap is typically 0.6 to 1.1 eV too narrow, and can close."], "structure": {"cell": {"a": 10.358, "c": 5.851}, "sites": [["La", "6c", 0.1233, 0.3568, 0], ["Cu", "2a", 0, 0, 0.0223], ["Si", "2b", "1/3", "2/3", 0.4138], ["S", "2b", "1/3", "2/3", 0.7732], ["S", "6c", 0.0843, 0.2466, 0.5135], ["S", "6c", 0.1161, 0.5899, 0.2752]], "relaxed_in": "r²SCAN", "starting_structure": "a calculated one from the Materials Project"}, "values": {"powder_d_pm_per_V": 1.79, "largest_d_with_pump_and_harmonic_polarised_alike_pm_per_V": 2.09, "light_polarised_for_that_d": "at θ = 57° from z, at any φ", "d_pm_per_V": {"d31": -1.86, "d33": 0.33}, "refractive_indices_for_light_polarised": {"across c": 2.567, "along c": 2.512}, "miller_ratio_pm_per_V": 0.011}, "ground_state": {"method": "r²SCAN", "program": "dft", "energy_above_hull_meV_per_atom": 0, "magnetic_order": "none"}, "notes_on_the_results": {"notes": ["The structure was relaxed with older ones."]}, "run_times": {"this_property": ["r²SCAN DFPT Raman tensors and χ⁽²⁾ with their ground state (24 atoms, 36 k-points, further k-points of its own for the field's response): 4.9 min on 16 vCPUs (Intel Xeon)."]}}